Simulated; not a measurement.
{"formula": "BeSiAsP", "space_group": "Cc", "property": "surface energy and band edges", "of": {"face": "(1 1 0)", "terminations": ["As, with Be at 0.66 Å beneath it as cut", "Be, with As at 0.50 Å beneath it as cut"]}, "method": {"name": "r²SCAN on a slab, with HSE06 for the band edges that are marked so", "program": "dft", "known_error": "We haven't tested such a face's values against measurement."}, "notes": ["The surface stress is rough: in our test on one face of a metal, it went from 0.8 to 1.9 N/m with the mesh and the thickness.", "The cut breaks 6.6 Be–As (2.26 Å), 3.3 Be–P (2.18 Å) and 3.3 Si–As (2.35 Å) bonds per nm², for the two new faces together.", "The slab's two sides differ, so its energy and stress are their means, and any pair of numbers is in the order of the terminations.", "The slab is bare and stoichiometric. A learned potential (PET-OMat) chose its cut and starting positions, from which r²SCAN relaxed it, with its middle held. A reconstruction may have been missed.", "The remaining notes are on the crystal's structure and ground state.", "The gap in r²SCAN is typically 20 to 30% too narrow, by our tests."], "caution": "Some of these results are doubtful; see the notes after them.", "structure": {"cell": {"a": 7.39, "b": 7.39, "c": 6.372, "beta": 125.22}, "sites": [["Be", "4a", 0, 0.133, 0], ["Si", "4a", 0.0134, 0.3807, 0.4999], ["As", "4a", 0.1241, 0.1164, 0.7501], ["P", "4a", 0.1392, 0.3685, 0.2499]], "relaxed_in": "r²SCAN", "starting_structure": "a calculated one from the Open Quantum Materials Database", "slab": {"atoms": 40, "thickness_A": 23.4, "surface_cell": {"a": 5.23, "b": 6.37, "gamma": 114.1}}}, "values": {"mean_surface_energy_J_per_m2": 1.39, "ionisation_energy_eV": null, "electron_affinity_eV": null, "mean_tensile_surface_stress_averaged_over_directions_N_per_m": 2.7, "outer_atoms_move_out_from_slab_middle_A": [{"As": -0.03}, {"Be": -0.71}]}, "ground_state": {"method": "r²SCAN", "program": "dft", "energy_above_hull_meV_per_atom": 4, "magnetic_order": "none"}, "notes_on_the_results": {"notes": ["Once relaxed, the slab seems to have an electric field inside, which tilts its levels from one face to the other. So its levels are unreliable, and aren't given as values.", "Relaxing moves Be atoms by up to 1.0 Å, so the values are of a face that has rearranged, and may no longer end as it was cut.", "The slab has no gap, because its faces have states of their own or charge passes between them. Moments or a larger reconstruction could open a gap and lower the energy.", "Another cut of this face gives 1.22 J/m², as the mean of its two sides.", "Another cut of this face gives 1.35 J/m², as the mean of its two sides."]}, "run_times": {"this_property": ["The learned potential PET-OMat, first guess at the structure, which DFT may not use (8 atoms): 8 s on 4 vCPUs (AMD EPYC).", "The learned potential PET-OMat, screening and relaxations of candidate slabs, 3 runs (at most 128 atoms): from 40 s (1 face) to 4.5 min (14 faces) on 16 vCPUs, summing to 6.4 min.", "r²SCAN relaxation in a fixed cell, 16 runs (cell with vacuum): from 13 s (24 atoms, 9 k-points, 6 steps) to 3.6 min (80 atoms, 28 k-points, 5 steps) on 16 vCPUs (AMD EPYC), summing to 15 min.", "r²SCAN single point, 10 runs: from 9 s (8 atoms, 80 k-points) to 35 s (24 atoms, 16 k-points, cell with vacuum) on 4 vCPUs (AMD EPYC), summing to 3.0 min.", "r²SCAN single point, 34 runs: from 10 s (16 atoms, 72 k-points) to 4.5 min (80 atoms, 55 k-points, cell with vacuum) on 16 vCPUs (AMD EPYC), summing to 34 min.", "r²SCAN single point with band energies, 5 runs (cell with vacuum): from 51 s (40 atoms, 16 k-points, bands at 20 k-points) to 3.8 min (80 atoms, 15 k-points, bands at 17 k-points) on 16 vCPUs (AMD EPYC), summing to 8.7 min.", "r²SCAN single point with band energies, 2 runs (8 atoms, bands at 1 k-point): 7 s (60 k-points) and 9 s (5×5×5 k-mesh) on 4 vCPUs (AMD EPYC).", "HSE06 single point with band energies, 2 runs (8 atoms, 5×5×5 k-mesh): 16 s (bands at 2 k-points) and 34 s (bands at 1 k-point) on 16 vCPUs (AMD EPYC).", "HSE06 single point, 7 runs (cell with vacuum): from 72 s (24 atoms, 4 k-points) to 28 min (48 atoms, 8 k-points) on 16 vCPUs (AMD EPYC), summing to 82 min.", "Together these used 39 vCPU-hours.", "These runs were for 8 cuts of its faces together."]}}